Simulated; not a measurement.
{"formula": "MnAlIrO6", "space_group": "P-31c", "property": "phonon spectrum", "method": {"name": "harmonic phonons by finite displacements in r²SCAN+U", "program": "The DFT code for the forces and phonopy 4.13 for the interpolation, with our own scripts for the force constants and sums", "known_error": "In our tests on crystals that r²SCAN makes magnetic metals, the highest optical frequency at Γ, without any longitudinal shift, was typically 4% from the measured one and at worst 19% (12 crystals), but it gave a stable ferromagnet (hcp Co) a large imaginary mode in two programs."}, "notes": ["The force constants are from frozen waves at 4 distinct wavevectors, on a superlattice that is at least 9 Å across.", "The electrons are smeared by 0.15 eV, which weakens any anomaly that comes from the Fermi surface.", "On a superlattice under 10 Å across the displacements may be off by 5% or more, since it has few of the long waves on which they rest.", "The sums over the modes are given whether or not the crystal survives to each temperature, and leave out anharmonicity, thermal expansion, the electrons' part and the spins' part.", "The forces are those of its calculated ferrimagnetic order at 0 K.", "The k-points can move a metal's low modes far: in our tests a denser mesh raised one by half in one metal, and made a large imaginary one real in another.", "An instability that the Fermi surface causes between the calculated wavevectors could be missed, as could a weak one to a uniform strain.", "The Debye temperature is that of a Debye spectrum with the same mean frequency, and can lie far from the usual one, which rests on the sound waves.", "The dispersion's lines are in the reciprocal axes of the conventional cell, and run from Γ up to the wave that doubles the primitive cell. A point with * is interpolated, which is least sure for the lowest branches, and can make a real mode imaginary. On a superlattice under 10 Å across, a low mode with * can be off by half or more, as one was in our test of HfVGe.", "The values leave out spin–orbit coupling.", "The remaining notes are on the crystal's structure and ground state.", "The magnetic orders were compared without spin–orbit coupling, which is strong on Ir, and can change which is lowest.", "r²SCAN+U can choose the wrong magnetic order, or give one to a crystal that really has none."], "caution": "Some of these results are doubtful; see the notes after them.", "structure": {"cell": {"a": 4.855, "c": 8.414}, "sites": [["Mn", "2b", 0, 0, 0], ["Al", "2c", "1/3", "2/3", 0.25], ["Ir", "2d", "2/3", "1/3", 0.25], ["O", "12i", 0.0103, 0.3425, 0.1271]], "relaxed_in": "r²SCAN+U (U = 1.7 eV on Mn)", "starting_structure": "a calculated one from the Alexandria database"}, "values": {"has_imaginary_modes": false, "highest_frequency_cm-1": 672, "optical_frequencies_at_gamma_cm-1": [72, 125, 125, 148, 217, 229, 229, 261, 275, 275, 290, 304, 304, 305, 305, 312, 357, 372, 372, 374, 374, 392, 392, 409, 414, 414, 450, 463, 463, 497, 497, 537, 542, 558, 558, 564, 567, 567, 591, 591, 597, 598, 600, 600, 610, 619, 619, 638, 653, 653, 661], "frequencies_at_zone_boundary_cm-1": {"A": [79, 79, 79, 79, 101, 101, 205, 205, 260, 260, 260, 260, 287, 287, 300, 300, 300, 300, 323, 323, 380, 380, 380, 380, 399, 399, 399, 399, 424, 424, 483, 483, 483, 483, 544, 544, 566, 566, 566, 566, 579, 579, 586, 586, 586, 586, 601, 601, 642, 642, 642, 642, 651, 651], "M": [121, 132, 133, 140, 163, 180, 193, 222, 223, 242, 250, 263, 264, 273, 284, 291, 292, 300, 320, 331, 333, 356, 367, 379, 386, 387, 415, 419, 428, 453, 475, 480, 500, 510, 521, 523, 525, 561, 564, 566, 574, 579, 592, 595, 604, 611, 612, 619, 622, 636, 639, 643, 654, 670], "L": [130, 130, 136, 136, 168, 168, 212, 212, 231, 231, 248, 248, 278, 278, 289, 289, 315, 315, 321, 321, 348, 348, 366, 366, 380, 380, 409, 409, 445, 445, 488, 488, 498, 498, 524, 524, 542, 542, 568, 568, 576, 576, 589, 589, 610, 610, 617, 617, 624, 624, 643, 643, 665, 665]}, "dispersion_cm-1": {"(ζ, 0, 0)": {"ζ = 0": [0, 0, 0, 72, 125, 125, 148, 217, 229, 229, 261, 275, 275, 290, 304, 304, 305, 305, 312, 357, 372, 372, 374, 374, 392, 392, 409, 414, 414, 450, 463, 463, 497, 497, 537, 542, 558, 558, 564, 567, 567, 591, 591, 597, 598, 600, 600, 610, 619, 619, 638, 653, 653, 661], "ζ = 1/4*": [65, 88, 127, 133, 139, 141, 184, 212, 238, 254, 256, 264, 265, 275, 292, 292, 302, 307, 319, 328, 347, 362, 380, 381, 393, 393, 394, 413, 436, 438, 478, 482, 490, 509, 529, 535, 549, 549, 561, 567, 573, 579, 587, 590, 596, 601, 607, 619, 620, 627, 641, 648, 660, 669], "ζ = 1/2": [121, 132, 133, 140, 163, 180, 193, 222, 223, 242, 250, 263, 264, 273, 284, 291, 292, 300, 320, 331, 333, 356, 367, 379, 386, 387, 415, 419, 428, 453, 475, 480, 500, 510, 521, 523, 525, 561, 564, 566, 574, 579, 592, 595, 604, 611, 612, 619, 622, 636, 639, 643, 654, 670]}, "(ζ, ζ, 0)": {"ζ = 0": [0, 0, 0, 72, 125, 125, 148, 217, 229, 229, 261, 275, 275, 290, 304, 304, 305, 305, 312, 357, 372, 372, 374, 374, 392, 392, 409, 414, 414, 450, 463, 463, 497, 497, 537, 542, 558, 558, 564, 567, 567, 591, 591, 597, 598, 600, 600, 610, 619, 619, 638, 653, 653, 661], "ζ = 1/3*": [134, 134, 135, 157, 159, 159, 216, 216, 241, 241, 245, 247, 272, 272, 285, 295, 295, 303, 329, 331, 331, 350, 350, 387, 391, 391, 404, 404, 440, 449, 485, 485, 495, 506, 531, 536, 545, 545, 552, 552, 566, 592, 592, 594, 600, 601, 601, 627, 631, 631, 645, 645, 664, 664], "ζ = 1/2": [121, 132, 133, 140, 163, 180, 193, 222, 223, 242, 250, 263, 264, 273, 284, 291, 292, 300, 320, 331, 333, 356, 367, 379, 386, 387, 415, 419, 428, 453, 475, 480, 500, 510, 521, 523, 525, 561, 564, 566, 574, 579, 592, 595, 604, 611, 612, 619, 622, 636, 639, 643, 654, 670]}, "(0, 0, ζ)": {"ζ = 0": [0, 0, 0, 72, 125, 125, 148, 217, 229, 229, 261, 275, 275, 290, 304, 304, 305, 305, 312, 357, 372, 372, 374, 374, 392, 392, 409, 414, 414, 450, 463, 463, 497, 497, 537, 542, 558, 558, 564, 567, 567, 591, 591, 597, 598, 600, 600, 610, 619, 619, 638, 653, 653, 661], "ζ = 1/4*": [40, 40, 55, 111, 111, 121, 159, 215, 240, 240, 265, 274, 274, 292, 297, 297, 306, 306, 314, 348, 375, 375, 379, 379, 392, 392, 409, 409, 413, 441, 470, 470, 493, 493, 539, 544, 560, 560, 569, 570, 570, 586, 586, 591, 593, 593, 599, 607, 629, 629, 642, 650, 650, 658], "ζ = 1/2": [79, 79, 79, 79, 101, 101, 205, 205, 260, 260, 260, 260, 287, 287, 300, 300, 300, 300, 323, 323, 380, 380, 380, 380, 399, 399, 399, 399, 424, 424, 483, 483, 483, 483, 544, 544, 566, 566, 566, 566, 579, 579, 586, 586, 586, 586, 601, 601, 642, 642, 642, 642, 651, 651]}}, "density_of_states": {"bin_width_cm-1": 40, "percent_of_modes": [0, 1, 2, 6, 2, 5, 9, 9, 6, 8, 6, 2, 7, 8, 12, 10, 6]}, "mean_frequency_cm-1": 414, "mean_frequency_by_element_cm-1": {"Mn": 276, "Al": 395, "Ir": 205, "O": 476}, "debye_temperature_of_the_mean_frequency_K": 795, "widest_gap_cm-1": 0, "zero_point_energy_meV_per_atom": 77.0, "vibrational_free_energy_meV_per_atom": {"50 K": 77, "100 K": 76, "200 K": 71, "298 K": 59, "600 K": -11, "1000 K": -158}, "vibrational_entropy_J_per_K_mol_atoms": {"50 K": 0.5, "100 K": 2.4, "200 K": 8.4, "298 K": 14.6, "600 K": 29.0, "1000 K": 41.0}, "isochoric_heat_capacity_J_per_K_mol_atoms": {"50 K": 1.2, "100 K": 5.0, "200 K": 12.9, "298 K": 17.8, "600 K": 22.7, "1000 K": 24.1}, "isochoric_specific_heat_at_298_K_J_per_g_K": 0.432, "mean_on_site_force_constant_N_per_m": {"Mn": 268, "Al": 279, "Ir": 697, "O": 232}, "rms_displacement_along_one_axis_at_298_K_Å": {"Mn": 0.054, "Al": 0.062, "Ir": 0.047, "O": 0.067}, "rms_displacement_along_one_axis_at_0_K_Å": {"Mn": 0.035, "Al": 0.044, "Ir": 0.024, "O": 0.051}, "rms_displacement_by_axis_at_298_K_Å": {"Mn": {"c": 0.055, "perpendicular to c": 0.054}, "Al": {"c": 0.07, "perpendicular to c": 0.058}, "Ir": {"c": 0.05, "perpendicular to c": 0.045}, "O": {"c": 0.069, "perpendicular to c": 0.066}}}, "ground_state": {"method": "r²SCAN+U", "program": "dft", "energy_above_hull_meV_per_atom": 121, "magnetic_order": "ferrimagnetic"}, "notes_on_the_results": {"notes": ["The zone's boundary is listed only where a wave doubles the cell. The softest mode there has 57% of its kinetic energy on Ir, 25% on O and 11% on Mn, and moves the atoms mostly perpendicular to c.", "The spectrum has no gap wider than 6 cm⁻¹.", "It's calculated as a metal, without LO–TO splitting, so if the real crystal has a gap, the top of each band of modes may be too low.", "The remaining notes are on the crystal's structure and ground state.", "The crystal comes out as a metal with its U, which suits insulators: a U favours moments, and an order of charges or orbitals that would open a gap can be missed."]}, "run_times": {"this_property": ["r²SCAN+U single point, 48 runs (spin-polarised): from 14 s (18 atoms, 384 k-points) to 6.4 min (36 atoms, 192 k-points) on 16 vCPUs, summing to 2.1 h.", "phonopy, phonon spectrum and thermal properties from given force constants (18 atoms): 2 s on 4 vCPUs (AMD EPYC).", "phonopy, phonon density of states from given force constants (18 atoms): 2 s on 4 vCPUs (AMD EPYC).", "phonopy, phonon dispersion from given force constants (18 atoms): 1 s on 4 vCPUs (AMD EPYC).", "Together these used 34 vCPU-hours."]}}